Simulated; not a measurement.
{"formula": "AcCdIO6", "space_group": "P312", "property": "relaxed structure and formation energy", "method": {"name": "r²SCAN", "program": "our DFT code", "known_error": "On oxides and halides in our tests, it missed measured formation enthalpies by 0.07 eV per atom and volumes by 1% on average."}, "notes": ["A learned potential took the relaxation's first steps, and DFT finished it. No distortion of lower symmetry was looked for, except any that an order of spins or orbitals brings, so the crystal may be unstable against one.", "The values with spin–orbit coupling rest on a further run, with no atom moved. All the others leave it out. In our tests on six compounds, our DFT code and VASP differed by 0.01 eV per atom on average in the coupling's effect on the formation energy.", "The hull is built from a list of measured and predicted phases of these elements, in the same method. Most of those were relaxed by a learned potential and then loosely by DFT, which in a few left the potential's cell as it was.", "The formation energy is relative to hcp Cd, fcc Ac, solid I₂ and O₂ molecules.", "Our list of phases has no other structure of this formula, so none was compared.", "Actinium has no stable isotope, so this crystal is radioactive.", "The gap in r²SCAN is typically 20 to 30% too narrow, by our tests."], "structure": {"cell": {"a": 5.552, "c": 5.174}, "sites": [["Cd", "1a", 0, 0, 0], ["Ac", "1d", "1/3", "2/3", 0.5], ["I", "1e", "2/3", "1/3", 0], ["O", "6l", 0.3864, 0.0579, 0.7901]], "relaxed_in": "r²SCAN", "before_relaxation": {"source": "a calculated one from the Alexandria database", "space_group": "P312", "cell": {"a": 5.611, "c": 5.197}, "sites": [["Cd", "1a", 0, 0, 0], ["Ac", "1d", "1/3", "2/3", 0.5], ["I", "1e", "2/3", "1/3", 0], ["O", "6l", 0.3865, 0.0563, 0.7879]]}}, "values": {"formation_energy_eV_per_atom": -1.611, "energy_above_hull_meV_per_atom": 0, "cohesive_energy_eV_per_atom": 4.15, "band_gap_eV": 2.76, "gap_is_direct": false, "least_direct_gap_eV": 2.81, "density_g_per_cm3": 6.76, "volume_Å3_per_atom": 15.35, "magnetic_order": "none", "formation_energy_with_spin_orbit_eV_per_atom": -1.598, "band_gap_with_spin_orbit_eV": 2.72, "least_direct_gap_with_spin_orbit_eV": 2.78, "dimensions_of_bonding": 3, "is_polar": false, "nearest_neighbours_Å": {"I–O": 1.89, "Cd–O": 2.28, "Ac–O": 2.53}, "neighbours": {"Cd": "6 O at 2.28 Å [CdO₆ octahedron, angles 71 to 99°]", "Ac": "6 O at 2.53 Å [AcO₆ octahedron, angles 84 to 100°]", "I": "6 O at 1.89 Å [IO₆ octahedron]", "O": "1 I at 1.89 Å, 1 Cd at 2.28 Å and 1 Ac at 2.53 Å"}, "lowest_mixture_of_other_formulas": [{"formula": "Ac3I2O10", "space_group": "I4/mmm", "share_of_atoms": 0.444, "formation_energy_eV_per_atom": -2.149, "structure_is_by_analogy": true}, {"formula": "Cd5I2O12", "space_group": "P2_1", "share_of_atoms": 0.422, "formation_energy_eV_per_atom": -0.886, "structure_is_by_analogy": true}, {"formula": "Ac3IO8", "space_group": "P6_3mc", "share_of_atoms": 0.089, "formation_energy_eV_per_atom": -2.528, "structure_is_from": "Alexandria"}, {"formula": "O2", "space_group": "C2/m", "share_of_atoms": 0.044, "formation_energy_eV_per_atom": -0.028, "structure_is_from": "the Materials Project"}], "energy_above_that_mixture_meV_per_atom": -56}, "notes_on_the_results": {"notes": ["Through its 6 O, Cd shares edges with 3 I, and corners with 6 Ac. Through its 6 O, Ac shares corners with 6 Cd and 6 I. Through its 6 O, I shares edges with 3 Cd, and corners with 6 Ac.", "The relaxed crystal is itself among the listed phases, one from Alexandria.", "No moments survive from a start with parallel spins.", "The band gap is indirect, from a point near k = (0.18, 0, 0) to Γ. At their nearest, the two edges' k-points lie 0.24 Å⁻¹ apart. The least direct gap lies at Γ. Here k is in the reciprocal axes of the conventional cell."]}, "run_times": {"relaxation_and_ground_state": ["The learned potential PET-MAD, first guess at the structure, which DFT may not use (9 atoms): 12 s on 4 vCPUs (AMD EPYC).", "Our DFT code, r²SCAN single point, 3 runs (9 atoms): from 4 s (4×4×4 k-mesh) to 24 s (80 k-points, spin-polarised) on 4 vCPUs, summing to 50 s.", "Our DFT code, r²SCAN relaxation (9 atoms, 80 k-points, 6 steps): 67 s on 4 vCPUs (Intel Xeon).", "Our DFT code, r²SCAN single point with band energies, 3 runs (9 atoms, 80 k-points): from 7 s (bands at 12 k-points) to 25 s (bands at 66 k-points) on 4 vCPUs, summing to 50 s.", "Our DFT code, r²SCAN+SOC single point with band energies (9 atoms, 4×4×4 k-mesh, bands at 11 k-points): 27 s on 4 vCPUs (AMD EPYC).", "Together these used 14 vCPU-minutes."]}}